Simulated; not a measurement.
{"formula": "Mn4N3", "space_group": "I4/mmm", "property": "magnetic ground state among collinear orders", "method": {"name": "r²SCAN", "program": "dft", "known_error": "On metals of V to Ni other than oxides and halides in our tests, it told rightly whether a magnet has a net moment or is an antiferromagnet in 82 of 96, made strong magnets' net moments 14% too large on average, and gave moments to 13 of 22 that have no magnetic order. Its competing phases and elements may have used one too. Put on one zero, their energies agreed within 0.13 meV per atom in nine of ten, but about one magnetic run in fifty ended in another state."}, "notes": ["The moments are spins alone, and a site's is that within a sphere whose radius is about 0.4 of its atom's shortest bond.", "A label such as Mn1 counts that element's sites, in the structure's order.", "The polarisation is averaged over about 0.1 eV.", "Moments that are too large can reverse the polarisation's sign, as they do in iron.", "In our tests r²SCAN made most magnetic metals' net moments too large, a few by over half. A weak moment can be several times too large, and even a large one may not be real.", "r²SCAN's large moments on Mn made several metals' volumes over 5% too large in our tests."], "caution": "Some of these results are doubtful; see the notes after them.", "values": {"magnetic_order": "ferrimagnetic", "kind_of_order_is_decided_in_this_method": true, "net_moment_μB_per_formula_unit": 0.77, "magnetisation_T": 0.13, "site_moments_μB": {"Mn1": -3.14, "Mn2": 3.33, "N1": 0.12, "N2": 0.03}, "spin_polarisation_at_fermi_level_percent": 47, "list_of_orders": [{"order": "the ground state's order (spins opposed in all of the Mn1–Mn2 pairs at 2.86 Å, none of the Mn1–Mn1 pairs at 2.87 Å, none of the Mn2–Mn2 pairs at 4.02 Å, none of the bridged Mn1–Mn1 pairs at 4.06 Å and none of the Mn2–Mn2 pairs at 4.06 Å)", "energy_meV_per_magnetic_atom": -172}, {"order": "spins opposed in half of the Mn1–Mn2 pairs at 2.86 Å, none of the Mn1–Mn1 pairs at 2.87 Å, all of the Mn2–Mn2 pairs at 4.02 Å, none of the bridged Mn1–Mn1 pairs at 4.06 Å and none of the Mn2–Mn2 pairs at 4.06 Å", "energy_meV_per_magnetic_atom": -96}, {"order": "spins opposed in half of the Mn1–Mn2 pairs at 2.86 Å, all of the Mn1–Mn1 pairs at 2.87 Å, none of the Mn2–Mn2 pairs at 4.02 Å, none of the bridged Mn1–Mn1 pairs at 4.06 Å and none of the Mn2–Mn2 pairs at 4.06 Å", "energy_meV_per_magnetic_atom": -72}, {"order": "parallel spins", "energy_meV_per_magnetic_atom": 0}, {"order": "spins opposed in half of the Mn1–Mn2 pairs at 2.86 Å, half of the Mn1–Mn1 pairs at 2.87 Å, all of the Mn2–Mn2 pairs at 4.02 Å, all of the bridged Mn1–Mn1 pairs at 4.06 Å and all of the Mn2–Mn2 pairs at 4.06 Å", "energy_meV_per_magnetic_atom": 31}]}, "structure": {"cell": {"a": 4.171, "c": 8.139}, "sites": [["Mn", "4c", 0, 0.5, 0], ["Mn", "4e", 0, 0, 0.248], ["N", "2a", 0, 0, 0], ["N", "4d", 0, 0.5, 0.25]], "relaxed_in": "r²SCAN", "starting_structure": "a calculated one from the Alexandria database"}, "ground_state": {"method": "r²SCAN", "program": "dft", "energy_above_hull_meV_per_atom": 27}, "notes_on_the_results": {"notes": ["By their coarse meshes of k-points, the list's energies can be several meV off.", "Spins are opposed in all of the Mn1–Mn2 pairs at 2.90 Å and in all at 2.93 Å. The pairs that N bridges at over 140° are Mn–N–Mn at 4.04 to 4.17 Å (179 to 180°), all parallel.", "This is the lowest state found from 13 collinear starts. The list's distances and energies, per Mn, are from rougher runs with fewer k-points, on the structure relaxed from parallel spins. With the two compared states relaxed and with the full k-points, this state lies 198 meV per Mn below parallel spins. The list leaves out further states, from −69 up."]}}